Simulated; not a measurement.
{"film": "amorphous InGaZnO₄ of low density (5.53 g/cm³)", "defect": "one added H", "method": "Plane-wave PAW DFT in VASP 6.6.1, with the potentials In_d, Ga_d_GW, Zn, O and H, at 450 eV, in a periodic amorphous cell of about 72 metal atoms, made self-consistent at the one k-point (¼, ¼, ¼). Each run begins with a rough one in PBEsol, which in a charged cell gives a BRMIX warning, as it starts from neutral atoms. Every run is a single point at a structure that r²SCAN relaxed in our DFT code, in a cell that a learned potential had quenched. A defect's structure is a minimum from a search about one site. It needn't be the lowest there, nor its charge the stable one. The cell has one defect for about 100 O, and a uniform background cancels any charge. Its O are matched to the perfect film's by the least movement, which also names any vacant site, and a distance from the defect is from the nearest of that site and its H. r²SCAN and LAK are meta-GGAs, and HSE06 is a screened hybrid. A quadrupole coupling, as NMR sees it, is C_Q = eQV_zz/h, where V_zz is the largest principal value in size of the electric field gradient at the nucleus, with the atoms at rest and no spin. η is that tensor's asymmetry, from 0 to 1, and near 1 the sign of C_Q means little. Q is 2.85783 for ²H, −25.58 for ¹⁷O, 772 for ¹¹⁵In, 107 for ⁷¹Ga and 122 for ⁶⁷Zn, in mb (Pyykkö, Mol. Phys. 116, 1328, 2018), the last good to 8%. The cores are frozen, so their polarisation is left out. The atoms described are any H, any hydroxyl's O, the nearest metal to any H on metal and, where electrons are trapped, the nearby metal or pair of metals whose spheres gain most s electrons in r²SCAN. Beside an H, those must also match the metals that hold the electrons in our DFT code. If that leaves no O or no metal, the most changed one is added, which is that within 4 Å whose 1s level the defect moves most, up or down. In, Ga and Zn count as bonded to O within 2.65, 2.35 and 2.5 Å, and to H within 2.45, 2.2 and 2.25, and H to O within 1.3.", "film's_making": "The film is modelled by 8 cubic, periodic and stoichiometric cells of 168 atoms, with no surface and no hydrogen of their own. A learned potential cooled each from a melt, at 10 K/ps from 1,900 to 700 K, in a swollen box that it then released, which left it less dense, with wider voids. r²SCAN relaxed the cells to zero pressure, though a cube keeps a shear stress of about 1 GPa, and aged them: it put a vacancy (neutral, and +2) or a proton at each O, or a hydride beside each metal atom, relaxed, undid that and relaxed again, and kept any form that was over 0.04 eV lower with no O–O or metal–metal bond. A wider search can still find lower ones. A sputtered or ALD film isn't made so, and its structure may differ.", "known_errors": "Against PySCF's r²SCAN with all electrons in 11 small molecules, the gradients at In, Ga and Zn were on average 10 to 12% too small with the usual potentials, and 2 to 4% with semicore ones, which free the next s and p shells. With either they were about 4% too small at O, and 3% too large at H. In four cells of amorphous InGaZnO₄, semicore potentials raised In's by 10%, Ga's by 9% and Zn's by 4%. No value here is corrected for that. In five defects' cells with the usual potentials, a cutoff of 600 eV or four k-points moved an element's in r²SCAN by under 1% on average. No larger cell was tried, and no second code has repeated a film.", "lab_check": "Against seven measured couplings of Zn, Ga and O in crystalline oxides and hydroxides, r²SCAN's median miss was 20%, which misses our bar of 15%, LAK's 20% and HSE06's 18%. r²SCAN's were 20 to 26% too small at three Ga, 43% at the one Zn, and up to 17% too large at three O. With semicore potentials, which we tried afterwards, its median miss was 18%. We found none at In or H, or in a film.", "series": "Quadrupole couplings: added H atoms in amorphous InGaZnO₄ of low density (5.53 g/cm³)", "cell": {"name": "cell 3, site 93", "atoms_with_no_defect": "In24 Ga24 Zn24 O96", "side_Å": 13.13, "film's_density_g/cm³": 5.53}, "charge": "+1", "hydrogen_is": "a hydroxyl", "atoms_within_4_Å_of_the_defect_or_described_below,_by_their_numbers_in_this_cell,_xyz_in_Å": "H 168: 0.00 0.00 0.00; O 93: -0.28 -0.84 0.44; O 156: 0.62 1.11 -1.05; Zn 50: 1.12 -2.04 0.74; Zn 62: -1.79 -1.65 -0.45; Zn 59: 2.41 0.13 -1.16; O 139: -1.50 -1.02 -2.43; O 114: 2.88 -0.84 0.48; In 7: 0.17 0.46 -3.11; O 136: -3.22 -0.26 -0.23; Ga 33: 0.83 2.87 -1.54; O 163: 1.85 -0.96 -2.77; In 21: -2.80 0.67 -2.12; O 154: -1.70 0.24 3.19; In 0: -3.17 0.09 1.82; O 132: 0.21 -2.51 2.81; O 142: -1.86 -3.41 0.45; O 105: 0.93 -3.58 -1.33", "about_this_form": ["The film doesn't go back once this defect is undone, so its changes include a lasting rearrangement."], "nuclei": [{"nucleus": "²H of atom 168", "is": "a hydroxyl's H", "neighbours_(and_how_many_O_each_metal_has)": "nearest O at 0.989 and 1.64 Å; its O has Zn at 1.87 Å (4 O), Zn at 1.93 Å (4 O)", "C_Q_MHz": {"r²SCAN": 0.214, "LAK": 0.213, "HSE06": 0.215}, "η": {"r²SCAN": 0.08, "LAK": 0.08, "HSE06": 0.08}}, {"nucleus": "¹⁷O of atom 93", "is": "a hydroxyl's O", "neighbours_(and_how_many_O_each_metal_has)": "Zn at 1.87 Å (4 O), Zn at 1.93 Å (4 O); H at 0.989 Å", "from_the_defect_Å": 0.99, "in_the_perfect_film": "Zn at 1.84 Å (4 O), Zn at 1.87 Å (4 O), In at 2.11 Å (5 O)", "moved_from_there_Å": 1.68, "in_the_perfect_film_in_r²SCAN": {"C_Q_MHz": 4.27, "η": 0.48}, "C_Q_MHz": {"r²SCAN": 4.97, "LAK": 4.81, "HSE06": 5.1}, "η": {"r²SCAN": 0.87, "LAK": 0.98, "HSE06": 0.88}}, {"nucleus": "⁶⁷Zn of atom 59", "is": "the most changed metal within 4 Å", "neighbours": "O at 1.96, 1.99, 2.02 and 2.04 Å; nearest metal In at 2.99 Å", "from_the_defect_Å": 2.67, "in_the_perfect_film": "O at 1.99, 2.01, 2.02 and 2.11 Å; nearest metal In at 3.04 Å", "moved_from_there_Å": 0.17, "in_the_perfect_film_in_r²SCAN": {"C_Q_MHz": -11.6, "η": 0.87}, "C_Q_MHz": {"r²SCAN": 10.7, "LAK": 10.9, "HSE06": 10.9}, "η": {"r²SCAN": 0.85, "LAK": 0.83, "HSE06": 0.86}}], "other_atoms_within_4_Å": {"columns": "the atom (and its neighbours), its distance from the defect in Å, C_Q in MHz in the perfect film in r²SCAN, the same here in r²SCAN, LAK and HSE06, and η here in r²SCAN", "rows": ["O 156 (InGaZn, was InGaZn2) 1.64 -2.73 3.04 2.95 -3.09 0.99", "Zn 50 (4 O) 2.44 24.1 -42.4 -42.7 -44.3 0.59", "Zn 62 (4 O) 2.48 -30.5 17.4 17.6 17.7 0.35", "O 139 (In3Zn) 3.03 -3.12 -2.24 2.07 -2.44 0.98", "O 114 (GaZn3) 3.04 1.78 1.71 1.61 1.79 0.30", "In 7 (6 O) 3.15 142 152 150 159 0.65", "O 136 (In3Zn) 3.24 5.28 -3.04 -2.81 -3.24 0.69", "Ga 33 (4 O) 3.36 -15.7 -19.4 -19.4 -20.2 0.22", "O 163 (InGaZn2) 3.47 -3.86 -3.33 -3.16 -3.50 0.64", "In 21 (5 O) 3.57 196 192 189 201 0.30", "O 154 (InZn2) 3.62 5.05 5.52 5.08 5.70 0.75", "In 0 (4 O) 3.66 -137 -251 -248 -269 0.47", "O 132 (InGaZn2) 3.78 2.28 -3.01 -2.83 -3.16 0.94", "O 142 (In3Zn, was In3) 3.90 5.06 2.40 2.23 2.53 0.66", "O 105 (InGaZn, was In2GaZn) 3.93 -3.35 -4.18 -3.93 -4.44 0.44"]}, "run_times": ["r²SCAN ground state, with core levels and field gradients, in VASP, 2 runs (168 to 169 atoms): 726 to 896 s each on 16 vCPUs (AMD EPYC, Intel Xeon).", "LAK ground state, with core levels and field gradients, in VASP (169 atoms): 978 s on 16 vCPUs (AMD EPYC).", "HSE06 ground state, with core levels and field gradients, in VASP (169 atoms): 3,718 s on 16 vCPUs (AMD EPYC)."]}